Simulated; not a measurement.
{"formula": "FeB4", "space_group": "Pnnm", "property": "plasma frequency and Fermi velocity", "method": {"name": "r²SCAN", "program": "The DFT code and BoltzTraP2 26.3.1", "known_error": "In our tests on 28 metals, its plasma frequencies missed the measured ones by 13% in the median and were mostly too high, most of all in the magnets Fe and FeSn, at 1.7 and 2.6 times the measured."}, "notes": ["BoltzTraP2 interpolated the bands from 1176 irreducible k-points. The sums over the Fermi surface are at 300 K, without spin–orbit coupling. The plasma frequency is Drude's, unscreened. All electrons are taken to have one mean free path λ, which isn't calculated. Correlations that make electrons heavier are left out.", "These are the figures of the magnetic order that is given, and can change much with that order.", "The remaining notes are on the crystal's structure and ground state.", "The measured crystal that matches it was made under high pressure, and may be only metastable at normal pressure.", "r²SCAN puts the magnetic metals Cr, Fe and Co too low in energy beside many of their compounds, so one that has been made can seem unstable, most of all where that element is among its competing phases."], "caution": "Some of these results are doubtful; see the notes after them.", "structure": {"cell": {"a": 4.515, "b": 5.251, "c": 2.997}, "sites": [["Fe", "2a", 0, 0, 0], ["B", "4g", 0.1618, 0.3731, 0], ["B", "4g", 0.2478, 0.6874, 0]], "relaxed_in": "r²SCAN", "starting_structure": "a measured one from the Crystallography Open Database"}, "values": {"plasma_frequency_eV": 2.91, "rms_fermi_velocity_1e5_m_per_s": 2.84, "resistivity_times_mean_free_path_1e-16_ohm_m2": 19.3, "lowest_plasma_frequency_eV": 2.38, "highest_plasma_frequency_eV": 3.25, "resistivity_times_mean_free_path_along_best_axis_1e-16_ohm_m2": 16.9, "resistivity_times_mean_free_path_along_worst_axis_1e-16_ohm_m2": 27.2, "spin_polarisation_of_current_percent": 0}, "ground_state": {"method": "r²SCAN", "program": "dft", "energy_above_hull_meV_per_atom": 14, "magnetic_order": "ferromagnetic", "kind_of_order_is_decided_in_this_method": false}, "notes_on_the_results": {"notes": ["The plasma frequency is 3.25 eV along b, 3.01 along a and 2.38 along c, with a root mean square of 2.91.", "The resistivity times λ is 16.9 × 10⁻¹⁶ Ω m² along a, 16.9 along b and 27.2 along c, with a harmonic mean of 19.3.", "The mean plasma frequency is 2.06 eV for the majority spin and 2.05 eV for the minority spin, which add in squares. In these sums the two spins have 0.23 and 0.06 states per eV and atom, with root-mean-square velocities of 2.24 and 4.51 × 10⁵ m/s. With one relaxation time, the current's spin polarisation is 0%.", "A check of the slopes at some points suggests that the interpolation makes the plasma frequency about 5% too low.", "The remaining notes are on the crystal's structure and ground state.", "The magnetic order is undecided, since the lowest states are too close to rank with confidence. DFT often gives a metal weak moments that the real one lacks, so this one's may not be real."]}, "run_times": {"this_property": ["r²SCAN single point with band energies, 5 runs (10 atoms, 1,232 k-points, spin-polarised): from 19 s (bands at 320 k-points) to 35 s (bands at 470 k-points) on 16 vCPUs, summing to 2.2 min.", "BoltzTraP2, band interpolation and Boltzmann transport, 3 runs (10 atoms, 9 bands): from 7 s (180 irreducible k-points) to 14 s (1,176 irreducible k-points) on 4 vCPUs (AMD EPYC), summing to 31 s.", "Together these used 38 vCPU-minutes."]}}